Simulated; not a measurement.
{"material": "amorphous In₄₁Sn₄₀Ga₁₉ oxide", "nominal_atomic_percent": {"Ga": 7.04, "In": 15.19, "O": 62.96, "Sn": 14.81}, "how_its_cells_were_made": "The learned potential PET-MAD-S 1.6 cooled 6 melts of about 99 atoms (starting temperature 3400 to 4100 K) at 74 to 91 K/ps, with its pressure corrected to DFT's, to 45% of their starting temperature, and then to 300 K in a few ps. VASP, in r²SCAN+rVV10 without spin, then relaxed each glass's atoms and volume at 0 K. Springs kept the hot anions from pairing. So fast a quench leaves more disorder than a real glass has, and the composition may really crystallise or unmix.", "cell": "Number 4 of 6. One cell's values scatter about the glass's.", "atoms_in_the_cell": {"Ga": 7, "In": 15, "O": 63, "Sn": 15}, "structure": {"method": "A learned potential's quench, last relaxed in r²SCAN+rVV10 by our DFT code.", "cubic_cell_side_angstrom": 10.905, "positions_angstrom": {"Ga": [[5.41, 2.93, 3.33], [4.39, 5.78, 1.07], [0.44, 7.35, 7.54], [6.71, 6.86, 0.32], [4.38, 2.84, 10.08], [9.37, 6.3, 10.13], [10.33, 3.32, 2.48]], "In": [[3.34, 4.04, 7.18], [6.03, 1.72, 6.46], [4.15, 7.7, 6.82], [4.93, 0.49, 1.29], [7.69, 0.35, 3.11], [7.43, 7.8, 8.06], [10.26, 0.71, 0.61], [0.46, 5.05, 4.9], [4.67, 9.13, 9.89], [7.43, 3.53, 0.46], [9.3, 10.66, 7.44], [8.07, 5.54, 2.98], [9.3, 8.53, 1.91], [6.04, 8.15, 3.57], [3.55, 5.59, 4.06]], "O": [[2.38, 4.83, 5.54], [10.23, 6.92, 0.65], [8.41, 8.9, 6.67], [1.11, 0.73, 8.47], [5.67, 10.28, 2.99], [7.83, 3.52, 6.53], [6.05, 10.58, 10.55], [8.3, 4.83, 9.86], [10.26, 1.18, 6.12], [2.03, 2.36, 6.61], [0.88, 10.26, 0.09], [7.49, 5.86, 7.4], [7.49, 6.67, 4.75], [4.62, 6.68, 2.69], [1.2, 2.5, 3.9], [9.22, 10.68, 9.53], [0.82, 4.65, 2.63], [3.19, 0.7, 2.7], [10.12, 6.16, 8.45], [9.8, 6.93, 3.29], [9.7, 2.73, 8.75], [0.68, 8.5, 2.16], [9.53, 4.24, 4.16], [3.95, 4.6, 10.52], [3.63, 9.78, 0.64], [10.69, 9.51, 4.78], [0.59, 0.16, 2.51], [4.58, 0.19, 6.54], [2.93, 9.2, 3.48], [1.45, 7.51, 9.21], [6.57, 4.24, 3.97], [2.4, 6.27, 0.75], [3.1, 9.87, 8.58], [6.28, 5.18, 1.05], [3.87, 2.22, 8.45], [2.08, 7.9, 6.51], [1.64, 4.22, 8.73], [3.82, 3.86, 2.72], [7.39, 0.77, 7.78], [3.54, 1.98, 0.56], [4.81, 1.74, 4.57], [9.6, 1.69, 3.44], [8.77, 10.42, 1.5], [8.04, 9.19, 3.82], [6.36, 1.98, 2.05], [0.53, 2.48, 1.13], [6.2, 2.5, 9.99], [7.96, 7.57, 10.05], [4.99, 7.24, 10.8], [10.83, 9.14, 7.82], [8.54, 1.81, 0.25], [4.87, 8.88, 5.16], [3.67, 6.0, 8.08], [1.7, 6.73, 3.85], [10.6, 6.88, 5.87], [5.28, 3.67, 6.59], [5.53, 8.46, 8.15], [10.47, 3.93, 6.55], [7.52, 1.29, 4.99], [7.4, 7.43, 1.93], [4.9, 6.21, 5.55], [2.13, 10.74, 5.44], [8.98, 4.28, 1.64]], "Sn": [[1.53, 8.54, 4.73], [0.49, 0.68, 4.42], [1.22, 9.65, 9.19], [9.13, 8.0, 5.0], [2.05, 9.93, 1.79], [0.78, 6.52, 1.99], [4.15, 10.7, 4.47], [7.5, 0.83, 9.78], [2.91, 0.71, 7.42], [0.55, 2.67, 7.89], [6.5, 5.08, 5.83], [9.03, 2.6, 5.22], [2.31, 2.51, 2.18], [8.95, 4.46, 7.97], [2.5, 5.8, 9.67]]}}, "density": {"method": "The volume that VASP's r²SCAN+rVV10 gave after the learned potential's quench.", "known_error": "It was 4% from the measured density (root mean square) in 45 oxide glasses and dense films.", "g_per_cm3": 6.4}, "thermal_conductivity": {"method": "Calculated by the harmonic theory of Allen and Feldman, in r²SCAN+rVV10 without spin, by our plane-wave PAW DFT code. That relaxed the cell's atoms again at its volume, to 0.003 eV/Å, and found its force constants by perturbation theory, at 500 eV and Γ. They were interpolated to 4×4×4 wavevectors, with the long-ranged forces of the Born charges. A mode's diffusivity sums its couplings to the others by the heat flux, and we gave that sum's delta function a Gaussian's standard deviation of 1 meV, which is four spacings of the lower half of the modes. The modes have Bose–Einstein statistics, and the structure is frozen at every temperature. Anharmonicity, the long free paths of sound waves, any electrons' heat and a film's interfaces are left out.", "known_error": "It usually reads low, and it failed its check on films. For about 55 bulk oxide glasses at room temperature, it gave a median 0.8 of the measured value, and 0.65 to 1.1 for eight in ten. About a quarter of those were measured as diffusivities, which we multiplied by our own heat capacities. For 19 oxide and nitride films the median was 0.8 too, but that range was 0.5 to 1.6, and it predicted the changes between one laboratory's films no better than assuming none. In–Zn and In–Ga–Zn oxides read 0.45 to 0.75, and no oxide of Hf or Zr could be checked. Other temperatures are nearly unchecked, and the cold values can be much lower still, as Si₃N₄'s was at 100 K.", "at_300_k_w_per_m_k": 0.795, "along_x_y_and_z_at_300_k_w_per_m_k": [0.808, 0.796, 0.78], "by_temperature_w_per_m_k": {"100 K": 0.447, "150 K": 0.587, "200 K": 0.682, "250 K": 0.749, "300 K": 0.795, "400 K": 0.851, "500 K": 0.882, "600 K": 0.901}}, "dielectric_response": {"method": "Perturbation theory in r²SCAN+rVV10 by our DFT code, on a shifted 2×2×2 mesh, with the ions' part from the harmonic modes at Γ. One soft mode can dominate that part in a cell.", "known_error": "These weren't themselves checked against measurements. In 356 oxide cells both constants were a median 2% above those of a method in VASP, whose static constant erred by about 25% against measured oxides. That one was 1.6 to 1.8 times too high for five of nine films with much La or Zr, and only 0.4 to 0.6 of the four highest measured constants, those of Nb₂O₅, SrTa₂O₆, LaLuO₃ and a bismuth borate.", "electronic_dielectric_constant": 4.19, "static_dielectric_constant": 15.4, "mean_born_charges_e": {"Ga": 2.96, "In": 3.34, "O": -2.08, "Sn": 4.0}}, "run_times": ["r²SCAN+rVV10 relaxation, perturbation theory with a field and Allen–Feldman sums in our DFT code (100 atoms): 630 s on 16 vCPUs (AMD EPYC)."]}